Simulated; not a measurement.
{"formula": "In3PS3", "space_group": "Pmn2_1", "property": "refractive index and optical absorption", "method": {"name": "r²SCAN+rVV10 by independent particles, moved to HSE06's gap, without excitons, local fields, phonons or spin–orbit coupling", "program": "dft", "known_error": "In our tests on 54 crystals with direct gaps over 1.2 eV, it missed the refractive index measured below the gap by 3% on average, while Abbe numbers were about a quarter too high, and absorption near the edge was often only half the measured."}, "notes": ["The onsets share the error of HSE06's gap. In our tests on 150 semiconductors to which it gave 1 to 4 eV, HSE06 missed the measured gap by 0.3 eV on average, and was up to about 1 eV too narrow in ionic ones.", "The remaining notes are on the crystal's structure and ground state.", "The gap in r²SCAN+rVV10 is typically 20 to 30% too narrow, by our tests."], "caution": "Some of these results are doubtful; see the notes after them.", "structure": {"cell": {"a": 4.019, "b": 16.034, "c": 5.698}, "sites": [["In", "2a", 0, 0.066, 0], ["In", "2a", 0, 0.5662, 0.013], ["In", "2a", 0, 0.7998, 0.0094], ["P", "2a", 0, 0.9324, 0.764], ["S", "2a", 0, 0.2002, 0.7792], ["S", "2a", 0, 0.4331, 0.7818], ["S", "2a", 0, 0.6824, 0.7483]], "relaxed_in": "r²SCAN+rVV10", "starting_structure": "a calculated one, made by putting other elements into a structure from the Materials Project or the Crystallography Open Database and relaxing it with the learned potential PET-OMat"}, "values": {"refractive_index_at_long_wavelengths": 2.5, "electronic_permittivity": 6.23, "refractive_index_at_589_nm": 2.73, "refractive_index_at_589_nm_by_polarisation": {"along a": 2.72, "along b": 2.73, "along c": 2.74}, "birefringence_at_long_wavelengths": 0.05, "birefringence_at_589_nm": 0.016, "abbe_number": null, "onset_of_direct_absorption_at_1_per_μm_eV": 2.15, "onset_above_band_gap_eV": 0.38, "onset_of_direct_absorption_at_10_per_μm_eV": 3.35, "direct_absorption_at_589_nm_per_μm": 0.84, "efficiency_of_an_ideal_solar_cell_0.5_μm_thick_by_direct_absorption_percent": 17.8}, "ground_state": {"method": "r²SCAN+rVV10", "program": "dft", "energy_above_hull_meV_per_atom": 59, "magnetic_order": "none"}, "notes_on_the_results": {"notes": ["Every transition is moved up by 0.62 eV, which makes the least direct gap 1.78 eV, as in HSE06. That is also its band gap.", "The transition across r²SCAN+rVV10's least direct gap, at Γ, is forbidden or nearly so: its Kane energy 2|p|²/m is under 0.01 eV. The first transition at that point whose mean Kane energy is 1 eV or more lies 0.62 eV higher.", "Direct absorption that is under 1 per μm, but can still matter in a thick piece, begins at the least direct gap of 1.78 eV.", "Some polarisation reaches 1 per μm at 1.88 eV, and at 2.42 eV all of them do, a spread of 0.54 eV. By axis, it is first reached at 1.88 eV along a, 2.42 eV along b and 2.39 eV along c.", "Up to 9 eV, the mean ε₂, smoothed, has a peak of 11 at 6.2 eV.", "Light of 589 nm lies above the direct gap, so the index there is the real part of a complex one, which we haven't tested and which can change fast with the wavelength. The mean index rises by 0.1682 from 656 to 486 nm, for an Abbe number of 10.3, which doesn't count, since the crystal absorbs at or near those wavelengths.", "Sunlight (AM1.5G) offers 20.3 mA/cm² above the band gap of 1.78 eV, of which a film 500 nm thick on a mirror, with no reflection at its front, absorbs 13.2. With only the radiative loss of a perfect absorber with that gap, a film's efficiency would be 17.8%."]}, "run_times": {"this_property": ["HSE06 single point with band energies (14 atoms, 64 k-points, bands at 1 k-point): 25 s on 32 vCPUs (AMD EPYC).", "r²SCAN+rVV10 single point with independent-particle optics, 2 runs (14 atoms, 48 k-points): 46 s (1 k-point for the optics, 22 empty bands) and 9.1 min (67 empty bands) on 4 vCPUs (AMD EPYC).", "Together these used 53 vCPU-minutes."]}}